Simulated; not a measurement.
{"formula": "AlSnO3", "space_group": "P-31m", "property": "orbital make-up of the electronic states", "method": {"name": "r²SCAN, with Löwdin's projections of the states", "program": "our DFT code", "known_error": "In our tests on 61 crystals, our DFT code and VASP agreed within 0.05 eV on a centre and 1 point on a share nine times in ten, but another choice of orbitals often changes a share by 10 to 60% of itself, and typically moves a centre by 0.1 eV, or by 0.3 for an early metal's d and 0.7 for a metal's p."}, "notes": ["Our DFT code projects the states on free atoms' orbitals, made orthogonal by Löwdin's method, and our own script averages over energy, so counts and shares are approximate.", "A shell's centre is the mean energy of the middle 80% of its filled states, over all its element's atoms, and its marks are the means around their 10% and 90% points. Its count includes its share of the bonds, so a formally empty shell has one too.", "What a shell has below the lowest energy that is counted, as in the 2s bands of N, O and F, is left out, so its count can be short.", "Energies are from the valence-band top, and states are counted down to −12 eV, or −17 for Sn 5s. A shell may have gaps between its marks, so its centre is a mean and needn't be a level. Weight in a distant band can pull a mark far out, and the centre too.", "The shares of the highest filled and the lowest empty state are means over any states that are degenerate with them. Those within 0.3 eV can differ, since a flatter band nearby can outweigh that state.", "The rest of the states lies in shells that aren't named, such as most elements' outer s, or in no orbital, as between the atoms.", "These states are calculated without spin–orbit coupling, which would split Sn 5p.", "The remaining notes are on the crystal's structure and ground state.", "The gap in r²SCAN is typically 20 to 30% too narrow, by our tests."], "values": {"filled_shells": {"Al 3p": {"electrons_per_atom": 0.6, "centre_eV": -3.72, "lower_mark_eV": -5.6, "upper_mark_eV": -1.9}, "Sn 5s": {"electrons_per_atom": 0.9, "centre_eV": -6.38, "lower_mark_eV": -7.6, "upper_mark_eV": -2.3}, "Sn 5p": {"electrons_per_atom": 1.3, "centre_eV": -3.38, "lower_mark_eV": -6.0, "upper_mark_eV": -1.3}, "O 2p": {"electrons_per_atom": 5.1, "centre_eV": -2.64, "lower_mark_eV": -5.6, "upper_mark_eV": -0.7}}, "shares_within_0.3_eV_of_the_valence_band_top_percent": {"O 2p": 80, "Sn 5p": 10, "Sn 5s": 6, "the rest": 3}, "shares_within_0.3_eV_of_the_conduction_band_bottom_percent": {"Sn 5s": 53, "O 2p": 21, "Al 3p": 1, "Sn 5p": 1, "the rest": 24}, "shares_of_the_highest_filled_state_percent": {"O 2p": 78, "Sn 5p": 13, "Sn 5s": 6, "the rest": 3}, "shares_of_the_lowest_empty_state_percent": {"Sn 5s": 56, "O 2p": 17, "the rest": 27}}, "structure": {"cell": {"a": 4.969, "c": 6.459}, "sites": [["Al", "2c", "1/3", "2/3", 0], ["Sn", "2e", 0, 0, 0.2839], ["O", "6k", 0.3636, 0, 0.161]], "relaxed_in": "r²SCAN", "starting_structure": "a calculated one from the Alexandria database"}, "ground_state": {"method": "r²SCAN", "program": "our DFT code", "energy_above_hull_meV_per_atom": 122, "magnetic_order": "none"}, "run_times": {"this_property": ["Our DFT code, r²SCAN single point with density of states (10 atoms, 144 k-points, 1,521-point k-mesh for the density of states): 7 s on 16 vCPUs (AMD EPYC)."]}}